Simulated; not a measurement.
{"formula": "Ta2Al4C5", "space_group": "R-3m", "property": "optical response and colour of a metal", "method": {"name": "r²SCAN", "program": "dft", "known_error": "In our tests on 21 metals, its reflectance near 633 nm missed the measured one by 4 percentage points in the median, but by 19 to 28 in copper, TiN and AuAl₂, and in an earlier test by 38 in VN."}, "notes": ["The spectrum is that of independent particles, without local fields or spin–orbit coupling. The free electrons' damping isn't calculated, but taken as 0.1 eV. The transitions between bands are smeared by 0.1 eV, and their lifetimes, which would smooth peaks and dips, are left out.", "A reflectance is a flat surface's at normal incidence, and the colour is that of its mirror reflection in daylight. They and ε are means over polarisations. The film is free-standing and has that mean ε, and the sunlight is AM1.5G. The sphere is far smaller than the wavelength, and a value for a range is a mean over photon energy.", "The lowest plasmon is taken as the first energy at which ε₁ rises through zero with an ε₂ under 2, or under 5 if that zero is sharp. The strongest peak of energy loss can lie far higher."], "structure": {"cell": {"a": 3.262, "c": 40.14}, "sites": [["Ta", "6c", 0, 0, 0.3631], ["Al", "6c", 0, 0, 0.0873], ["Al", "6c", 0, 0, 0.1897], ["C", "3a", 0, 0, 0], ["C", "6c", 0, 0, 0.1351], ["C", "6c", 0, 0, 0.269]], "relaxed_in": "r²SCAN", "starting_structure": "a calculated one from the Alexandria database"}, "values": {"unscreened_plasma_energy_of_free_electrons_eV": 2.98, "least_unscreened_plasma_energy_over_polarisations_eV": 0.97, "polarisation_of_plasmon_and_onset": "across c", "lowest_plasmon_eV": 1.53, "interband_onset_eV": null, "width_of_clear_window_above_plasmon_eV": 0.0, "reflectance_percent": {"450 nm": 40, "550 nm": 31, "633 nm": 29, "650 nm": 28}, "permittivity_at_633_nm": {"ε1": 10, "ε2": 5.0}, "interband_ε2": {"0.5 eV": 28, "0.75 eV": 14, "1 eV": 8.2, "1.25 eV": 3.9, "1.5 eV": 2.9, "2 eV": 5.1, "3 eV": 8.8, "5 eV": 9.2}, "colour_CIELAB": {"L*": 63, "a*": 0, "b*": -9, "C*": 9}, "sunlight_absorbed_by_an_opaque_piece_percent": 59, "daylight_through_a_10_nm_film_percent": 46, "width_of_hyperbolic_range_eV": 0.97, "absorption_of_a_small_sphere_in_water_um2_per_um3": {"400 to 700 nm": 10, "700 to 1350 nm": 12}, "mean_interband_ε2_from_800_to_2500_nm": 9.5}, "ground_state": {"method": "r²SCAN", "program": "dft", "energy_above_hull_meV_per_atom": 44, "magnetic_order": "none"}, "notes_on_the_results": {"notes": ["The free electrons' plasma energy is 2.98 eV (3.6 across c and 1.0 along c). The plasmon is given for light polarised across c, where the crystal conducts best. With the transitions between bands, the lowest plasmon lies at 1.53 eV, where that polarisation's ε₁ rises through zero and ε₂, with the free electrons' part, is 2.9. With such a loss a zero counts only if its width is under a fifth of its energy, and this one's width is 0.29 eV, which depends on the assumed damping. By axis, the lowest plasmons are: 1.53 eV across c and none under 8 eV (a zero at 0.19 eV is too damped) along c.", "Up to 8 eV, the mean ε₂ of the transitions between bands has local peaks of 15 at 2.7 eV and 12 at 4.7 eV. For light polarised across c, the ε₂ of the transitions between bands is already over 1 at 0.3 eV, the lowest energy that is looked at, so no onset is given. It is over 1 at the plasmon, so no clear window, in which it would stay under 1, opens there.", "At 633 nm, by axis, ε is 5.4 + 4.1i across c and 19 + 6.7i along c. Depending on the polarisation, it reflects 22% across c and 41% along c, a contrast of 19 points.", "Between 0.5 and 5 eV, a small sphere of it in water absorbs with its most prominent peak at 1.40 eV, where its cross-section for each volume is 28 μm² per μm³ and ε is −2.9 + 3.5i for the polarisation that absorbs most. The sphere's plasmon needs ε₁ near −3.5 and a small ε₂.", "From 0.39 eV to 1.36 eV the crystal is hyperbolic: ε₁ is negative for one polarisation and positive for another, and in both larger in size than ε₂. The loss matters least at 1.20 eV, where ε is −8.7 + 6.0i across c and 15 + 3.0i along c. Its lower end is set by the negative ε₁, and just beyond it ε is −88 + 89i across c. Its upper end is set by the negative ε₁, and just beyond it ε is −3.6 + 3.7i across c."]}, "run_times": {"this_property": ["r²SCAN single point with independent-particle optics (11 atoms, 675 k-points, 51 empty bands): 18 min on 4 vCPUs (AMD EPYC)."]}}